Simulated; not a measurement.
{"formula": "Nb3PN", "space_group": "Cmcm", "property": "Bader charges", "method": {"name": "r²SCAN, with Bader's analysis of the density", "program": "our DFT code", "known_error": "In our tests on over 100 crystals, our DFT code's and VASP's mean charges of an element differed by 0.01 e in the median, and by about 0.3 e at most, in perchlorates, where our DFT code's match a calculation with all the electrons."}, "notes": ["Sites are numbered by element in the order of the structure's list, and are given only where an element's atoms differ by 0.05 e or more.", "A Bader charge is not an oxidation state: in a salt it's usually smaller, and in an alloy it also counts how the atoms share the space.", "Our own script averages the atoms' charges, and gives any maximum of the density on a bond between two like atoms of a non-metal or metalloid to those atoms.", "Electrons between the atoms, as in an electride, count as an atom's unless the density has a maximum there."], "structure": {"cell": {"a": 3.322, "b": 10.471, "c": 7.931}, "sites": [["Nb", "4c", 0, 0.0738, 0.25], ["Nb", "8f", 0, 0.3624, 0.0549], ["P", "4c", 0, 0.7505, 0.25], ["N", "4a", 0, 0, 0]], "relaxed_in": "r²SCAN", "starting_structure": "a calculated one from the Open Quantum Materials Database"}, "values": {"mean_charges_e": {"Nb": 1.14, "P": -1.66, "N": -1.74}, "charges_of_unlike_sites_e": {"Nb1": 1.24, "Nb2": 1.08}, "mean_basin_volumes_Å3": {"Nb": 13.8, "P": 17.4, "N": 10.3}}, "ground_state": {"method": "r²SCAN", "program": "our DFT code", "energy_above_hull_meV_per_atom": 48, "magnetic_order": "none"}, "run_times": {"this_property": ["Our DFT code, r²SCAN single point with Bader charges (10 atoms, 600 k-points): 25 s on 4 vCPUs (AMD EPYC)."]}}